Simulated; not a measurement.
{"formula": "Y3InO", "space_group": "C2/c", "property": "Bader charges", "method": {"name": "r²SCAN, with Bader's analysis of the density", "program": "our DFT code", "known_error": "In our tests on over 100 crystals, our DFT code's and VASP's mean charges of an element differed by 0.01 e in the median, and by about 0.3 e at most, in perchlorates, where our DFT code's match a calculation with all the electrons."}, "notes": ["Sites are numbered by element in the order of the structure's list, and are given only where an element's atoms differ by 0.05 e or more.", "A Bader charge is not an oxidation state: in a salt it's usually smaller, and in an alloy it also counts how the atoms share the space.", "Our own script averages the atoms' charges, and gives any maximum of the density on a bond between two like atoms of a non-metal or metalloid to those atoms.", "Electrons between the atoms, as in an electride, count as an atom's unless the density has a maximum there."], "values": {"mean_charges_e": {"Y": 1.23, "In": -2.15, "O": -1.54}, "charges_of_unlike_sites_e": {"Y1": 1.54, "Y2": 1.08}, "mean_basin_volumes_Å3": {"Y": 21.1, "In": 43.0, "O": 14.0}}, "structure": {"cell": {"a": 6.536, "b": 11.599, "c": 6.507, "beta": 102.97}, "sites": [["Y", "4e", 0, 0.2499, 0.25], ["Y", "8f", 0.2411, 0.4675, -0.0044], ["In", "4e", 0, 0.7574, 0.25], ["O", "4e", 0, 0.442, 0.25]], "relaxed_in": "r²SCAN", "starting_structure": "a calculated one from the Alexandria database"}, "ground_state": {"method": "r²SCAN", "program": "our DFT code", "energy_above_hull_meV_per_atom": 70, "magnetic_order": "none"}, "notes_on_the_results": {"notes": ["The remaining notes are on the crystal's structure and ground state.", "Another structure of this formula, one built by analogy with a form of Pr₃InO, in space group Pm-3m, lies 55 meV per atom below the crystal."]}, "run_times": {"this_property": ["Our DFT code, r²SCAN single point with Bader charges (10 atoms, 432 k-points): 9 s on 16 vCPUs (AMD EPYC)."]}}